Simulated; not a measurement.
{"formula": "ScMgPd2", "space_group": "Fm-3m", "property": "relaxed structure and formation energy", "method": {"name": "r²SCAN", "program": "dft", "known_error": "On alloys and other crystals with few anions or none in our tests, it missed measured formation enthalpies by 0.05 eV per atom and volumes by 1.5% on average. Its competing phases and elements may have used any of our builds. Put on one zero, their energies agreed within 0.13 meV per atom in nine of ten, but about one magnetic run in fifty ended in another state."}, "notes": ["A learned potential took the relaxation's first steps, and DFT finished it. No distortion of lower symmetry was looked for, except any that an order of spins or orbitals brings, so the crystal may be unstable against one.", "The hull is built from a list of measured and predicted phases of these elements, in the same method. Most of those were relaxed by a learned potential and then loosely by DFT, which in a few left the potential's cell as it was.", "In our tests the cohesive energies of 22 transition metals missed by 0.4 eV per atom on average, and a compound carries its elements' errors in proportion.", "The states at the Fermi level are averaged over about 0.1 eV.", "The formation energy is relative to hcp Sc (ferromagnetic in r²SCAN, unlike the real metal; the moments lower that metal by about 40 meV per Sc atom), hcp Mg and fcc Pd (ferromagnetic in r²SCAN, unlike the real metal; the moments lower that metal by about 10 meV per Pd atom).", "Our list of phases has no other structure of this formula, so none was compared.", "The relaxed crystal is itself among the listed phases, one from the Materials Project."], "values": {"formation_energy_eV_per_atom": -0.831, "energy_above_hull_meV_per_atom": 0, "cohesive_energy_eV_per_atom": 4.32, "band_gap_eV": 0.0, "states_at_fermi_level_per_eV_per_atom": 0.57, "unenhanced_sommerfeld_coefficient_mJ_per_K2_per_mol_of_atoms": 1.34, "density_g_per_cm3": 6.95, "volume_Å3_per_atom": 16.86, "magnetic_order": "none", "dimensions_of_bonding": 3, "is_polar": false, "nearest_neighbours_Å": {"Mg–Pd": 2.8, "Sc–Pd": 2.8}, "neighbours": {"Sc": "8 Pd at 2.80 Å and 6 Mg at 3.23 Å", "Mg": "8 Pd at 2.80 Å and 6 Sc at 3.23 Å", "Pd": "4 Sc at 2.80 Å, 4 Mg at 2.80 Å and 6 Pd at 3.23 Å"}, "lowest_mixture_of_other_formulas": [{"formula": "Sc2MgPd3", "space_group": "P4/mmm", "share_of_atoms": 0.5, "formation_energy_eV_per_atom": -0.857, "structure_is_from": "Alexandria"}, {"formula": "ScMg2Pd3", "space_group": "Cmmm", "share_of_atoms": 0.5, "formation_energy_eV_per_atom": -0.795, "structure_is_from": "Alexandria"}], "energy_above_that_mixture_meV_per_atom": -5}, "structure": {"cell": {"a": 6.461}, "sites": [["Sc", "4a", 0, 0, 0], ["Mg", "4b", 0.5, 0.5, 0.5], ["Pd", "8c", 0.25, 0.25, 0.25]], "relaxed_in": "r²SCAN", "before_relaxation": {"source": "a calculated one from the Alexandria database", "space_group": "Fm-3m", "cell": {"a": 6.506}, "sites": [["Sc", "4a", 0, 0, 0], ["Mg", "4b", 0.5, 0.5, 0.5], ["Pd", "8c", 0.25, 0.25, 0.25]]}}, "notes_on_the_results": {"notes": ["No lower state came from starting with parallel or opposed spins."]}, "run_times": {"relaxation_and_ground_state": ["The learned potential PET-MAD, first guess at the structure, which DFT may not use (4 atoms): 11 s on 4 vCPUs (Intel Xeon).", "r²SCAN single point, 7 runs: from 4 s (4 atoms, 8×8×8 k-mesh, light settings) to 11 s (8 atoms, 256 k-points, spin-polarised, light settings) on 4 vCPUs (AMD EPYC), summing to 47 s.", "r²SCAN relaxation, 2 runs (4 atoms): 7 s (8×8×8 k-mesh, 2 steps) and 14 s (15×15×15 k-mesh, 4 steps) on 4 vCPUs (AMD EPYC).", "r²SCAN single point with band energies (4 atoms, 9×9×9 k-mesh, bands at 132 k-points): 8 s on 4 vCPUs (AMD EPYC).", "Together these used 5.8 vCPU-minutes."]}}